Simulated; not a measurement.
{"formula": "AgAuBi", "space_group": "P4/nmm", "property": "relaxed structure and formation energy", "method": {"name": "r²SCAN", "program": "dft", "known_error": "On compounds other than oxides and halides in our tests, it missed measured formation enthalpies by 0.06 eV per atom and volumes by 1.6% on average. Its competing phases and elements may have used any of our builds. Put on one zero, their energies agreed within 0.13 meV per atom in nine of ten, but about one magnetic run in fifty ended in another state."}, "notes": ["A learned potential took the relaxation's first steps, and DFT finished it. No distortion of lower symmetry was looked for, except any that an order of spins or orbitals brings, so the crystal may be unstable against one.", "The values with spin–orbit coupling rest on a further run, with no atom moved. All the others leave it out. In our tests on four compounds of Pb, formation energies lay 0.12 eV per atom below measured enthalpies on average without the coupling, and 0.03 below with it.", "The hull is built from a list of measured and predicted phases of these elements, in the same method. Most of those were relaxed by a learned potential and then loosely by DFT, which in a few left the potential's cell as it was.", "In our tests the cohesive energies of 22 transition metals missed by 0.4 eV per atom on average, and a compound carries its elements' errors in proportion.", "Without spin–orbit coupling, which lowers free atoms of Tl, Pb, Bi and Po, the cohesive energy is too high.", "The states at the Fermi level are averaged over about 0.1 eV.", "The formation energy is relative to fcc Ag, fcc Au and rhombohedral Bi.", "Our list of phases has no other structure of this formula, so none was compared."], "structure": {"origin_choice": 2, "cell": {"a": 4.28, "c": 7.249}, "sites": [["Ag", "2a", 0.75, 0.25, 0], ["Au", "2c", 0.25, 0.25, 0.2672], ["Bi", "2c", 0.25, 0.25, 0.6733]], "relaxed_in": "r²SCAN", "before_relaxation": {"source": "a calculated one from the Alexandria database", "space_group": "P4/nmm", "origin_choice": 2, "cell": {"a": 4.25, "c": 7.532}, "sites": [["Ag", "2a", 0.75, 0.25, 0], ["Au", "2c", 0.25, 0.25, 0.2662], ["Bi", "2c", 0.25, 0.25, 0.6639]]}}, "values": {"formation_energy_eV_per_atom": 0.013, "energy_above_hull_meV_per_atom": 65, "cohesive_energy_eV_per_atom": 2.85, "band_gap_eV": 0.0, "states_at_fermi_level_per_eV_per_atom": 0.39, "unenhanced_sommerfeld_coefficient_mJ_per_K2_per_mol_of_atoms": 0.91, "density_g_per_cm3": 12.85, "volume_Å3_per_atom": 22.13, "magnetic_order": "none", "formation_energy_with_spin_orbit_eV_per_atom": 0.053, "band_gap_with_spin_orbit_eV": 0.0, "states_at_fermi_level_with_spin_orbit_per_eV_per_atom": 0.35, "dimensions_of_bonding": 3, "is_polar": false, "nearest_neighbours_Å": {"Ag–Au": 2.89, "Au–Bi": 2.94}, "neighbours": {"Ag": "4 Au at 2.89 Å, 4 Ag at 3.03 Å and 4 Bi at 3.19 Å [cuboctahedron]", "Au": "4 Ag at 2.89 Å and 5 Bi (1 at 2.94 and 4 at 3.06 Å)", "Bi": "5 Au (1 at 2.94 and 4 at 3.06 Å) and 4 Ag at 3.19 Å"}, "shortest_distances_of_other_pairs_Å": {"Bi–Bi": 3.93}, "lowest_mixture_of_other_formulas": [{"formula": "AgAu", "space_group": "P4/mmm", "share_of_atoms": 0.667, "formation_energy_eV_per_atom": -0.079, "structure_is_by_analogy": true}, {"formula": "Bi", "share_of_atoms": 0.333}], "energy_above_that_mixture_meV_per_atom": 65}, "notes_on_the_results": {"notes": ["No lower state came from starting with parallel spins."]}, "run_times": {"relaxation_and_ground_state": ["The learned potential PET-MAD, first guess at the structure, which DFT may not use (6 atoms): 12 s on 4 vCPUs (AMD EPYC).", "r²SCAN single point, 5 runs (6 atoms): from 8 s (256 k-points, light settings) to 17 s (640 k-points) on 4 vCPUs, summing to 58 s.", "r²SCAN relaxation (6 atoms, 294 k-points, 6 steps): 18 s on 4 vCPUs (AMD EPYC).", "r²SCAN relaxation (6 atoms, 640 k-points, 5 steps): 10 s on 16 vCPUs (AMD EPYC).", "r²SCAN single point with band energies (6 atoms, 384 k-points, bands at 165 k-points): 20 s on 4 vCPUs (Intel Xeon).", "r²SCAN single point with density of states (6 atoms, 128 k-points, 1,024-point k-mesh for the density of states): 13 s on 4 vCPUs (AMD EPYC).", "r²SCAN+SOC single point with density of states (6 atoms, 128 k-points, 1,024-point k-mesh for the density of states): 21 s on 16 vCPUs (AMD EPYC).", "Together these used 16 vCPU-minutes."]}}